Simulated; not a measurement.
{"formula": "Sc4Se5S", "space_group": "C2/m", "property": "lattice thermal conductivity", "of": {"temperature_K": 300}, "method": {"name": "the phonons' Boltzmann equation with three-phonon, four-phonon and isotope scattering but none by electrons, and wave-like tunnelling between branches, on forces from r²SCAN", "program": "The DFT code, phono3py 4.13 and FourPhonon 1.3, with our own scripts for the force constants", "known_error": "In our test of r²SCAN near 300 K on 44 crystals that are bonded in three dimensions, it lay typically 13% above single crystals' measured values and 50% above polycrystals', and one in ten was off by a factor of 2. None of those was a metal or a magnet, or held hydrogen."}, "notes": ["The crystal is taken as perfectly ordered, and any mixing of its elements on one kind of site, as in a solid solution, would usually lower the conductivity, and greatly if their masses differ widely.", "The conductivity is a mean over directions, for the perfect lattice as it is at 0 K, whether or not that survives to this temperature.", "The force constants were fitted to the forces in 142 randomly displaced supercells, without the long-range forces of Born charges, which need a gap.", "In r²SCAN the crystal has no gap, or one of under 0.1 eV. Heat that electrons carry, which is most of a good metal's, is left out, and so is their scattering of phonons. In our test, InAs, InSb and black phosphorus, whose calculated gaps are under 0.1 eV, came within 13% of their measured conductivities. Cu, TiC and θ-TaN came within 15% of the lattice's part in published calculations that have that scattering, but W was 4 times as high. Al was about 2 to 3.5 times as high as published even without it. TiN, HfN, TaC and NbC, which were checked for their high values, were 4 to 9 times as high as published lattice parts.", "The strongest bonds set the cubic forces' share, which says little of a loosely held atom.", "The carriers' medians are weighted by the heat that each mode carries, and that of the free path needn't be the product of the other two. These medians follow whichever modes still carry the heat, so more scattering can raise them.", "The carriers' speed along a direction is only its part that way, and the figures that name no direction are of the mean.", "Branches are counted from the lowest at each wavevector.", "The phonons' mesh has 918 wavevectors, and a listed mode's share of the heat is that of all its equivalent wavevectors together. The modes nearest Γ also stand for the longer waves that the mesh misses, so their shares, and those of the lowest frequencies, depend on the mesh.", "Tunnelling between branches is in the conductivity, and is left out of the shares of the heat and of the medians.", "The grains' walls are taken to scatter every phonon. The values by axis within one grain have the bulk crystal's tunnelling.", "An element's sites are numbered in the order in which the structure lists them.", "The heat capacity and the diffusivity too are the vibrations' alone.", "The supercells' electrons are smeared by 0.2 eV, which weakens any anomaly that comes from the Fermi surface.", "Wavevectors q are in the reciprocal axes of the conventional cell."], "caution": "The crystal's structure or ground state is in some doubt; see the notes after the results.", "structure": {"cell": {"a": 16.613, "b": 3.817, "c": 7.738, "beta": 104.06}, "sites": [["Sc", "4i", 0.1722, 0, 0.601], ["Sc", "4i", 0.4968, 0, 0.2436], ["Se", "2a", 0, 0, 0], ["Se", "4i", 0.3368, 0, 0.6539], ["Se", "4i", 0.3376, 0, 0.171], ["S", "2c", 0, 0, 0.5]], "relaxed_in": "r²SCAN", "starting_structure": "a calculated one from the Alexandria database"}, "values": {"conductivity_W_per_m_K": 3.5, "conductivity_by_axis_W_per_m_K": {"a": 3.0, "b": 5.6, "c": 2.0}, "principal_conductivities_W_per_m_K": [2.0, 3.0, 5.6], "isotopically_pure_conductivity_W_per_m_K": 3.6, "conductivity_in_100_nm_grains_W_per_m_K": 2.4, "conductivity_by_axis_within_one_100_nm_grain_W_per_m_K": {"a": 1.9, "b": 4.2, "c": 1.3}, "frequency_below_which_heat_is_carried_in_100_nm_grains_cm-1": {"50%": 61, "90%": 167}, "percent_of_heat_by_the_lowest_three_branches_in_100_nm_grains": 60, "lattice_thermal_diffusivity_mm2_per_s": 2.1, "isochoric_heat_capacity_MJ_per_m3_K": 1.64, "heat_carriers": {"median_free_path_nm": 30, "median_speed_km_per_s": 2.2, "median_lifetime_ps": 13, "percent_of_heat_capacity_that_carries_half_the_heat": 1.3}, "heat_carriers_along_the_best_direction": {"median_speed_km_per_s": 1.7, "median_lifetime_ps": 11, "percent_of_heat_capacity_that_carries_half_the_heat": 1.9}, "heat_carriers_along_the_worst_direction": {"median_speed_km_per_s": 1.5, "median_lifetime_ps": 23, "percent_of_heat_capacity_that_carries_half_the_heat": 0.25}, "frequency_below_which_heat_is_carried_cm-1": {"50%": 49, "90%": 121}, "percent_of_heat_by_frequency_cm-1": {"0 to 25": 19, "25 to 50": 32, "50 to 75": 22, "75 to 100": 12, "100 to 125": 6, "125 to 150": 2, "150 to 175": 1, "175 to 200": 1, "200 to 225": 2, "over 225": 4}, "percent_of_heat_by_branch": {"1": 26, "2": 23, "3": 22, "4": 6, "5": 4, "6": 3, "7 to 30": 17}, "modes_that_carry_the_most_heat": [{"branch": 1, "at": "q = (0, 1/17, 1/9)", "equivalent_wavevectors": 4, "frequency_cm-1": 18, "speed_km_per_s": 2.5, "lifetime_ps": 150, "percent_of_heat": 3.2}, {"branch": 2, "at": "q = (1/3, 0, 0)", "equivalent_wavevectors": 2, "frequency_cm-1": 18, "speed_km_per_s": 2.6, "lifetime_ps": 170, "percent_of_heat": 3.0}, {"branch": 1, "at": "q = (1/3, 0, 0)", "equivalent_wavevectors": 2, "frequency_cm-1": 16, "speed_km_per_s": 2.3, "lifetime_ps": 200, "percent_of_heat": 2.8}, {"branch": 2, "at": "q = (0, 1/17, 1/9)", "equivalent_wavevectors": 4, "frequency_cm-1": 20, "speed_km_per_s": 2.7, "lifetime_ps": 94, "percent_of_heat": 2.2}, {"branch": 3, "at": "q = (0, 1/17, 0)", "equivalent_wavevectors": 2, "frequency_cm-1": 27, "speed_km_per_s": 5.1, "lifetime_ps": 46, "percent_of_heat": 2.2}, {"branch": 1, "at": "q = (0, 0, 1/9)", "equivalent_wavevectors": 2, "frequency_cm-1": 11, "speed_km_per_s": 2.3, "lifetime_ps": 220, "percent_of_heat": 2.1}, {"branch": 3, "at": "q = (1/3, 1/17, 0)", "equivalent_wavevectors": 4, "frequency_cm-1": 41, "speed_km_per_s": 4.5, "lifetime_ps": 25, "percent_of_heat": 1.9}, {"branch": 3, "at": "q = (0, 0, 1/9)", "equivalent_wavevectors": 2, "frequency_cm-1": 20, "speed_km_per_s": 3.9, "lifetime_ps": 49, "percent_of_heat": 1.3}], "heat_capacity_weighted_anharmonic_linewidth_percent_of_frequency": 1.9, "cubic_forces_at_classical_thermal_displacements_percent_of_harmonic": 20, "four_phonon_percent_of_heat_carrying_phonons_scattering": 8, "tunnelling_percent_of_conductivity": 5}, "ground_state": {"method": "r²SCAN", "program": "dft", "energy_above_hull_meV_per_atom": 91, "magnetic_order": "none"}, "notes_on_the_results": {"notes": ["The direction of the lowest principal value lies along the normal to a and b.", "The conductivity would be 9% higher without four-phonon scattering, and 1% lower in the relaxation-time approximation.", "Our own correction for the longest sound waves, which phono3py's mesh samples poorly, gives 11% of the conductivity.", "Tunnelling isn't calculated again for the mean values without four-phonon scattering, with one isotope of each element and in grains, but is held at 0.19 W/(m K).", "By the fitted force constants, the lowest optical mode at Γ is 73 cm⁻¹, moving the atoms mostly along c, with 77% of its kinetic energy on Se (41% on Se2 and 36% on Se3) and 23% on Sc (22% on Sc1); and the lowest mode of the waves that double the cell, at q = (1, 0, 1/2), is 30 cm⁻¹, with 84% of its kinetic energy on Se (32% on Se1 and 28% on Se2) and 16% on Sc (13% on Sc1). Under 40 cm⁻¹ the fit can be off by tens of cm⁻¹, and can hide a weak instability.", "A separate calculation of its harmonic spectrum, by frozen waves, found no imaginary mode at its own wavevectors.", "The remaining notes are on the crystal's structure and ground state.", "The ground state's bands, in r²SCAN, touch or overlap only slightly, and that functional can close a real gap."]}, "run_times": {"this_property": ["Drawing of randomly displaced supercells: 2 s on 4 vCPUs (Intel Xeon).", "r²SCAN single point, 146 runs: from 17 s (30 atoms, 3×3×3 k-mesh) to 73 s (50 atoms, 40 k-points) on 16 vCPUs (AMD EPYC), summing to 86 min.", "phono3py and FourPhonon, phonon Boltzmann transport with three-phonon scattering and randomly sampled four-phonon processes, after a fit of force constants to given forces (10 atoms, 918 three-phonon q-points): 6.2 min on 16 vCPUs (AMD EPYC).", "Together these used 25 vCPU-hours."]}}